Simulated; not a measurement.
{"material": "amorphous SiO₂/largely crystalline HfO₂ with an oxide layer of 50% La and 50% Mg", "family": "dipole layers between amorphous silica and largely crystalline hafnia", "design": {"dopant": "La", "codopant": "Mg", "share": 50}, "added_cations_1e14_per_cm2": {"La": 3.63, "Mg": 3.63}, "method": "Learned potentials made this structure. NEP89 quenched the two films, and PET-MAD relaxed them, and then, with every mass set to 25 u, melted the middle of the stack at 5000 K, held it at 3200 K for 4.5 ps, cooled it to 1400 K in 9 ps and then to 100 K, and relaxed it. r²SCAN at 500 eV (PAW, Γ point, dipole correction) then relaxed it for up to 12 steps, towards 0.12 eV/Å. Atoms tagged 0 stayed where the potentials put them, and those tagged 2 moved as one body. The undoped stacks' and crystalline oxides' values were calculated beforehand in the DFT code, with the same PAW files. A threshold shift is the vacuum step of a blank, which is the same stack with a layer of HfO₂, less this stack's.", "check_against_measurements": "This method missed its check: for six elements, differences between mean shifts were 0.32 V off, where 0.25 was allowed and predicting no change gives 0.44. That supports a large change's direction, and not its size. The other quantities are unchecked.", "limits": "There is no silicon channel, gate metal or fixed charge, and the layer was put at the interface by hand. The potentials have no explicit long-range electrostatics. PET-MAD's energies favour large dipoles more than r²SCAN's do, so it probably exaggerates differences between layers. The slab's free faces can set its gap. The melt's height is fixed by an assumed volume for each oxide, which the added thickness mostly repeats.", "note": "This is one small glass. Its step scatters from glass to glass by 0.6 to 1.2 V, depending on the layer, so only the mean of many is a prediction. A state's shares are as the DFT code divides it among the atoms, and another division would give other shares.", "zero_of_the_shifts": "The blank only adds HfO₂ to HfO₂, which should shift nothing, yet its vacuum step lies 0.26 ± 0.05 V from that of the stack with no layer, for an unknown cause. So the zero of these shifts is unsure by about that much, and those from the blank were mostly more negative than the measured ones.", "threshold_shift_of_all_cells_V": {"mean": -0.512, "standard_error": 0.077, "cells": 128, "mean_from_the_stack_with_no_layer": -0.247}, "r2SCAN": {"vacuum_step_hafnia_less_silica_eV": -2.618, "slab_gap_eV": 2.702, "highest_filled_state_shares": {"O": 0.94, "Si": 0.04, "Hf": 0.0, "Mg": 0.01, "La": 0.0}, "lowest_empty_state_shares": {"O": 0.38, "Si": 0.0, "Hf": 0.62, "Mg": 0.0, "La": 0.0}, "threshold_shift_V": 0.943, "largest_force_left_eV_per_angstrom": 0.074, "dopants": {"La": {"effective_coordination_number": 4.83, "oxygen_bond_angstrom": 2.389, "share_of_its_oxygens_on_Si": 0.59, "share_of_its_oxygens_on_Hf": 0.59}, "Mg": {"effective_coordination_number": 3.84, "oxygen_bond_angstrom": 2.005, "share_of_its_oxygens_on_Si": 0.58, "share_of_its_oxygens_on_Hf": 0.42}}, "Si_O_Si_bridges": 39, "oxygens_on_one_Si": 19, "O_O_bonds": 0}, "structure_from_the_learned_potentials": {"cell_angstrom": [10.5, 10.5, 29.0], "elements": "O O O Si O O O Si Si Si O O O O Si O O O O O O O O O O Si Si O O O Si Si O Si O O Si O O O Si Si Si O Si O O Si O O O O O O O O Si O Si O O Si Si O Si O Si Si O Si O O O Hf O O Hf O O Hf O O O Hf O O Hf Hf Hf O O Hf Hf O O O Hf Hf O O O O O O O Hf O Hf Hf Hf O O O O O O O Hf O O Hf O O Hf O Hf O O O Hf Hf O Hf O O O O O O O O Hf Hf O O Mg Mg La O Mg O Mg O O O La O O O La O La", "tags": "100111011010110110000010100110101110001000001010011100100010110000110111221221111112122221112211212222122111121212221111221121111111212112222121111111111111111111", "positions_angstrom": [[8.422, 0.04, 12.248], [8.244, 7.063, 5.195], [1.873, 1.411, 7.014], [4.278, 0.155, 12.766], [10.112, 4.449, 12.778], [2.093, 6.128, 10.21], [1.326, 9.439, 7.283], [7.077, 9.83, 11.586], [10.124, 2.768, 9.645], [7.905, 9.722, 8.49], [5.608, 5.626, 11.526], [9.821, 8.393, 6.473], [1.994, 0.72, 17.862], [4.13, 1.332, 13.862], [4.308, 3.884, 6.403], [0.982, 3.07, 10.366], [5.948, 3.465, 9.96], [9.495, 9.501, 8.82], [7.973, 9.884, 5.279], [5.726, 4.216, 5.68], [7.394, 2.097, 5.547], [3.8, 10.243, 7.508], [1.379, 9.272, 16.069], [7.485, 3.846, 7.596], [7.254, 5.733, 9.349], [7.238, 3.66, 5.983], [0.405, 1.994, 6.763], [10.313, 1.502, 13.31], [5.072, 9.142, 16.842], [1.698, 5.361, 7.75], [1.98, 7.689, 16.062], [2.68, 9.256, 8.131], [3.584, 3.856, 10.69], [1.879, 10.026, 11.119], [9.159, 1.937, 10.677], [7.784, 0.582, 7.609], [1.443, 4.853, 6.219], [3.001, 4.612, 5.709], [3.895, 9.252, 13.56], [8.394, 4.509, 5.205], [8.338, 4.94, 8.454], [3.43, 1.327, 7.404], [1.965, 6.646, 8.689], [0.536, 7.417, 8.746], [9.734, 0.979, 11.872], [4.382, 4.26, 8.007], [9.468, 4.294, 9.432], [0.031, 8.687, 7.876], [7.431, 8.528, 7.452], [2.356, 9.637, 9.647], [3.072, 0.433, 11.724], [6.898, 8.406, 12.264], [0.649, 3.451, 6.126], [0.347, 5.81, 5.416], [7.16, 9.813, 9.934], [4.195, 2.248, 6.316], [9.213, 5.822, 5.731], [9.158, 5.789, 7.358], [6.611, 4.838, 10.558], [9.852, 1.128, 5.883], [1.774, 8.688, 12.017], [5.769, 0.085, 16.633], [8.248, 0.815, 6.055], [3.086, 7.684, 8.07], [8.273, 8.459, 6.036], [10.147, 2.132, 8.159], [2.744, 8.087, 13.149], [4.362, 3.347, 9.413], [3.798, 1.894, 8.876], [8.497, 4.229, 12.928], [0.424, 0.163, 11.132], [5.742, 0.239, 12.052], [9.227, 1.106, 21.53], [5.303, 9.942, 22.23], [4.476, 6.832, 19.044], [4.029, 2.8, 23.428], [5.502, 6.263, 21.918], [1.343, 2.449, 20.251], [9.561, 8.02, 21.136], [2.877, 4.896, 15.821], [1.91, 7.882, 17.899], [3.685, 2.615, 19.191], [6.492, 0.125, 15.198], [2.922, 7.826, 23.174], [9.834, 8.003, 18.08], [1.135, 4.476, 21.735], [5.396, 2.73, 21.888], [7.856, 1.063, 23.066], [0.465, 6.472, 21.718], [10.116, 0.811, 16.818], [9.322, 10.131, 19.435], [7.621, 0.943, 19.572], [2.682, 4.479, 23.037], [3.483, 9.78, 23.623], [9.735, 5.805, 19.934], [7.262, 6.875, 20.857], [0.064, 2.674, 21.994], [2.713, 0.83, 19.669], [6.102, 8.211, 22.719], [6.951, 6.05, 23.415], [3.889, 4.383, 21.392], [6.417, 4.448, 21.511], [9.144, 5.108, 17.606], [8.816, 9.584, 23.028], [1.228, 8.421, 22.265], [0.343, 6.223, 18.23], [8.95, 3.791, 21.276], [5.365, 7.216, 17.275], [8.245, 4.411, 19.382], [8.078, 7.685, 22.589], [6.265, 2.563, 19.657], [9.225, 2.733, 23.547], [4.174, 4.723, 14.363], [1.552, 2.809, 23.6], [1.653, 6.234, 23.479], [1.206, 0.817, 22.059], [6.884, 0.566, 17.769], [8.192, 8.199, 19.45], [1.174, 4.261, 18.164], [7.759, 5.213, 14.025], [10.314, 9.913, 21.466], [3.956, 7.853, 21.516], [1.304, 9.712, 19.886], [5.356, 3.012, 17.831], [6.24, 0.12, 23.805], [7.716, 4.707, 16.127], [7.125, 7.6, 18.004], [9.323, 3.339, 15.651], [3.976, 9.801, 19.6], [3.055, 8.044, 19.572], [2.371, 4.058, 19.713], [1.82, 3.206, 15.343], [7.989, 4.376, 22.913], [6.688, 4.606, 18.06], [6.52, 1.002, 21.501], [1.783, 6.321, 20.02], [4.618, 1.274, 16.807], [6.75, 2.815, 23.396], [9.381, 6.109, 22.925], [3.906, 1.004, 21.552], [4.108, 6.091, 23.437], [0.403, 9.792, 17.905], [2.782, 1.199, 23.198], [6.973, 9.55, 20.301], [3.534, 7.007, 16.099], [10.25, 2.862, 17.394], [0.24, 3.26, 14.203], [8.51, 1.139, 15.035], [6.328, 6.223, 15.826], [0.701, 4.832, 10.985], [8.862, 2.598, 18.85], [3.697, 5.67, 11.185], [1.85, 7.629, 14.371], [1.158, 6.206, 16.258], [3.966, 4.386, 17.352], [5.851, 6.927, 13.573], [6.452, 3.143, 15.939], [3.651, 6.9, 12.626], [7.875, 4.523, 11.487], [2.49, 0.906, 15.629], [7.879, 2.769, 13.349], [5.525, 3.118, 13.616]]}, "structure_after_r2SCAN": {"cell_angstrom": [10.5, 10.5, 29.0], "elements": "O O O Si O O O Si Si Si O O O O Si O O O O O O O O O O Si Si O O O Si Si O Si O O Si O O O Si Si Si O Si O O Si O O O O O O O O Si O Si O O Si Si O Si O Si Si O Si O O O Hf O O Hf O O Hf O O O Hf O O Hf Hf Hf O O Hf Hf O O O Hf Hf O O O O O O O Hf O Hf Hf Hf O O O O O O O Hf O O Hf O O Hf O Hf O O O Hf Hf O Hf O O O O O O O O Hf Hf O O Mg Mg La O Mg O Mg O O O La O O O La O La", "tags": "100111011010110110000010100110101110001000001010011100100010110000110111221221111112122221112211212222122111121212221111221121111111212112222121111111111111111111", "positions_angstrom": [[8.525, 0.084, 12.224], [8.244, 7.063, 5.195], [1.873, 1.411, 7.014], [4.378, 0.318, 12.658], [10.301, 4.449, 12.654], [2.16, 6.177, 10.214], [1.326, 9.439, 7.283], [7.178, 9.892, 11.562], [10.159, 2.795, 9.616], [7.905, 9.722, 8.49], [5.697, 5.409, 11.663], [9.821, 8.393, 6.473], [2.406, 0.832, 17.765], [4.265, 1.554, 13.688], [4.308, 3.884, 6.403], [1.065, 3.04, 10.263], [5.942, 3.38, 9.961], [9.495, 9.501, 8.82], [7.973, 9.884, 5.279], [5.726, 4.216, 5.68], [7.394, 2.097, 5.547], [3.8, 10.243, 7.508], [1.757, 9.326, 15.907], [7.485, 3.846, 7.596], [7.233, 5.682, 9.386], [7.238, 3.66, 5.983], [0.405, 1.994, 6.763], [10.488, 1.531, 13.258], [5.272, 9.333, 16.833], [1.698, 5.361, 7.75], [2.372, 7.759, 15.969], [2.68, 9.256, 8.131], [3.578, 3.953, 10.641], [1.944, 10.096, 11.094], [9.216, 2.004, 10.697], [7.784, 0.582, 7.609], [1.443, 4.853, 6.219], [3.001, 4.612, 5.709], [3.959, 9.5, 13.574], [8.394, 4.509, 5.205], [8.338, 4.94, 8.454], [3.43, 1.327, 7.404], [1.965, 6.646, 8.689], [0.536, 7.417, 8.746], [9.828, 1.023, 11.841], [4.382, 4.26, 8.007], [9.504, 4.312, 9.401], [0.031, 8.687, 7.876], [7.431, 8.528, 7.452], [2.392, 9.605, 9.655], [3.167, 0.526, 11.615], [7.036, 8.454, 12.222], [0.649, 3.451, 6.126], [0.347, 5.81, 5.416], [7.173, 9.84, 9.925], [4.195, 2.248, 6.316], [9.213, 5.822, 5.731], [9.158, 5.789, 7.358], [6.658, 4.712, 10.57], [9.852, 1.128, 5.883], [1.84, 8.831, 12.096], [5.994, 0.261, 16.572], [8.248, 0.815, 6.055], [3.086, 7.684, 8.07], [8.273, 8.459, 6.036], [10.147, 2.132, 8.159], [2.974, 8.235, 13.06], [4.351, 3.345, 9.4], [3.798, 1.894, 8.876], [8.7, 4.214, 12.836], [0.484, 0.212, 11.056], [5.852, 0.305, 11.996], [9.648, 1.298, 21.388], [5.724, 10.135, 22.089], [4.895, 6.982, 18.954], [4.45, 2.992, 23.286], [5.923, 6.456, 21.776], [1.884, 2.666, 20.11], [9.989, 8.216, 21.005], [3.094, 4.933, 15.946], [2.291, 8.043, 17.788], [4.288, 2.654, 19.204], [6.747, 0.225, 15.158], [3.344, 8.018, 23.032], [10.226, 8.15, 17.965], [1.556, 4.668, 21.593], [5.817, 2.922, 21.746], [8.278, 1.256, 22.924], [0.886, 6.665, 21.576], [10.586, 0.913, 16.623], [9.745, 10.312, 19.257], [8.069, 1.104, 19.451], [3.104, 4.671, 22.895], [3.905, 9.973, 23.481], [10.086, 5.976, 19.829], [7.665, 7.075, 20.718], [0.485, 2.866, 21.853], [3.12, 0.979, 19.575], [6.523, 8.404, 22.578], [7.372, 6.243, 23.273], [4.31, 4.576, 21.25], [6.838, 4.641, 21.369], [9.51, 5.3, 17.484], [9.238, 9.777, 22.886], [1.649, 8.613, 22.123], [0.702, 6.367, 18.163], [9.355, 3.942, 21.134], [5.743, 7.401, 17.178], [8.639, 4.483, 19.225], [8.499, 7.877, 22.447], [6.899, 2.858, 19.546], [9.646, 2.925, 23.406], [4.36, 4.761, 14.476], [1.973, 3.001, 23.458], [2.074, 6.427, 23.337], [1.628, 1.01, 21.918], [7.094, 0.835, 17.713], [8.606, 8.343, 19.31], [1.612, 4.438, 18.026], [7.991, 5.25, 13.902], [10.735, 10.106, 21.324], [4.377, 8.046, 21.374], [1.71, 9.852, 19.768], [5.807, 3.13, 17.764], [6.661, 0.312, 23.664], [8.065, 4.856, 16.011], [7.472, 7.99, 17.839], [9.624, 3.48, 15.544], [4.402, 9.958, 19.558], [3.468, 8.213, 19.446], [2.981, 4.221, 19.462], [1.987, 3.275, 15.417], [8.41, 4.569, 22.771], [7.051, 4.81, 17.928], [6.941, 1.194, 21.359], [2.187, 6.508, 19.896], [4.887, 1.488, 16.658], [7.171, 3.008, 23.254], [9.802, 6.302, 22.783], [4.327, 1.196, 21.41], [4.529, 6.284, 23.295], [0.822, 9.916, 17.782], [3.203, 1.392, 23.057], [7.468, 9.74, 20.221], [3.909, 7.054, 16.092], [10.757, 2.998, 17.166], [0.508, 3.308, 14.091], [8.766, 1.243, 15.04], [6.732, 6.433, 15.737], [0.903, 4.79, 10.903], [9.358, 2.726, 18.654], [3.834, 5.777, 11.116], [2.275, 7.545, 14.297], [1.488, 6.323, 16.198], [4.233, 4.46, 17.531], [6.08, 6.956, 13.504], [6.79, 3.295, 15.875], [3.974, 7.229, 12.347], [7.958, 4.388, 11.435], [2.758, 0.966, 15.49], [8.111, 2.775, 13.341], [5.768, 3.253, 13.548]]}, "run_times": ["melt and quench of 2 cells with the learned potential PET-MAD, 64 runs (162 atoms): 2,331 to 4,431 s each on 4 vCPUs (AMD EPYC, Intel Xeon).", "r²SCAN relaxation, 128 runs (162 atoms): 132 to 919 s each on 16 vCPUs (AMD EPYC, Intel Xeon).", "HSE06 single point, 4 runs (162 atoms): 407 to 680 s each on 16 vCPUs (AMD EPYC, Intel Xeon)."]}